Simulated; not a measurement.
{"material": "amorphous Si₅₃Al₄₇ oxynitride with 22% N", "family": "silicate glasses and oxynitrides", "design": {"base": "Si", "second": "Al", "second_percent": 47, "third": null, "third_percent": 0, "fourth": null, "fourth_percent": 0, "nitrogen": 22}, "nominal_atomic_percent": {"Al": 18.15, "N": 13.51, "O": 47.89, "Si": 20.46}, "method": "One cell of this glass, which learned potentials quenched from the melt and DFT then relaxed. One cell's values scatter about the glass's. Springs kept the hot anions from pairing. So fast a quench leaves more disorder than a real glass has, and the composition may really crystallise or unmix. VASP then calculated the cells in r²SCAN+rVV10 at one k-point, without spin. A cell counts as relaxed if no force is over 0.15 eV/Å. A learned potential proposes how the ions follow a strain or a field, and directions in which it slides are pinned. That can leave one cell's modulus a fifth too high. The moduli are Voigt's averages, an upper bound. Neighbours are counted within 1.32 times the cation's usual distance to its three nearest anions, and their means are over the cations. The mean bond length averages each kind of bond's median. The formation energy is from the elements' crystals and molecules, whose runs had their own cutoff and k-meshes, with no correction. The electrons' responses are plain r²SCAN's. The spectrum is of independent electrons on a finer mesh, with the empty bands raised by HSE06's shift. Tauc's line is fitted where α is 30,000 to 200,000 per cm, and no gap is given where it ends well below the cells' lowest transitions. The index is at 633 nm, from ε∞ in a finite field, with that spectrum's dispersion.", "check_against_measurements": {"summary": "Against measurements on dense films and bulk glasses of oxides and oxynitrides, this method's mean error, and its root-mean-square error in a change, were: density 1% low and 5% (45 cases); Young's modulus 18% low and 21% (29 cases); index 1% high and 3% (34 cases); dielectric constant κ 3% low and 37% (76 cases); Tauc gap 13% low and 23% (31 cases, and 1 with no value). Over amorphous materials of all sorts, they were 1% high and 2% for 50 bond lengths, and 1% high and 13% for 53 coordination numbers. No formation energy or thermal conductivity was compared.", "properties": {"density": {"bar": "met", "least_change_taken_as_resolved": "12%"}, "Young's modulus": {"bar": "missed, with an error in a change of 21% (23% among films), against a bar of 11% and 64% for predicting no change", "least_change_taken_as_resolved": "26%"}, "refractive index": {"bar": "missed, with an error in a change of 4.1% among films, against a bar of 3.5% and 19% for predicting no change", "least_change_taken_as_resolved": "7%"}, "dielectric constant κ": {"bar": "missed, with an error in a change of 37% (45% among films), against a bar of 15% and 90% for predicting no change", "least_change_taken_as_resolved": "57%"}, "Tauc gap": {"bar": "missed, with an error in a change of 23%, against a bar of 9% and 39% for predicting no change", "least_change_taken_as_resolved": "26%"}, "mean bond length": {"bar": "missed, with an error in a change of 2.7% among films, against a bar of 2% and 22% for predicting no change", "least_change_taken_as_resolved": "4%"}, "mean coordination number": {"bar": "missed, with an error in a change of 13% (15% among films), against a bar of 10% and 69% for predicting no change", "least_change_taken_as_resolved": "17%"}}}, "atoms_in_the_cell": {"Al": 18, "N": 14, "O": 48, "Si": 21}, "density_g_per_cm3": 2.869, "youngs_modulus_gpa": 158.563, "mean_coordination": 4.179, "mean_bond_length_angstrom": 1.749, "formation_energy_ev_per_atom": -2.577, "static_dielectric_constant": 6.634, "refractive_index": 1.696, "tauc_gap_ev": 5.679, "bulk_modulus_gpa": 110.873, "shear_modulus_gpa": 62.84, "electronic_dielectric_constant": 2.829, "hse06_gap_between_levels_at_gamma_ev": 4.546, "failures": [], "structure_from_the_learned_potential": {"cubic_cell_side_angstrom": 10.591, "positions_angstrom": {"Al": [[0.316, 0.603, 0.073], [4.935, 5.235, 0.861], [3.273, 6.276, 2.778], [3.188, 9.305, 4.127], [1.399, 3.829, 4.523], [2.045, 6.463, 0.182], [5.517, 0.448, 0.11], [0.825, 8.792, 9.037], [6.104, 3.194, 10.069], [10.288, 8.323, 1.248], [8.335, 5.008, 3.179], [10.389, 1.357, 4.631], [10.162, 0.384, 7.437], [1.708, 1.906, 2.072], [2.366, 0.82, 5.891], [8.106, 5.775, 0.611], [5.568, 4.328, 3.952], [3.31, 7.193, 8.065]], "N": [[0.886, 7.336, 5.341], [4.094, 0.277, 4.629], [3.625, 1.376, 7.132], [3.614, 7.459, 4.368], [7.143, 3.703, 3.169], [2.072, 8.482, 7.789], [4.201, 9.632, 0.38], [0.886, 4.952, 0.086], [1.379, 8.364, 0.227], [4.648, 3.03, 4.803], [4.872, 7.585, 9.026], [3.806, 6.756, 0.878], [6.012, 1.213, 3.417], [7.883, 9.27, 2.629]], "O": [[5.59, 7.847, 6.431], [7.507, 8.153, 8.453], [8.896, 7.577, 0.379], [2.075, 3.238, 9.052], [10.125, 7.692, 8.75], [2.323, 2.663, 5.445], [10.062, 3.137, 4.583], [1.582, 6.167, 2.055], [7.626, 6.423, 2.362], [5.839, 5.695, 4.968], [5.532, 9.923, 8.017], [7.349, 3.218, 8.908], [8.81, 8.15, 4.918], [4.009, 3.997, 7.443], [6.039, 2.123, 0.97], [9.51, 4.948, 1.819], [1.99, 9.7, 5.406], [0.718, 4.693, 6.001], [8.818, 1.43, 7.63], [8.707, 4.003, 6.765], [1.179, 3.665, 2.652], [0.523, 2.319, 0.452], [2.456, 5.257, 4.236], [10.31, 9.371, 6.792], [6.593, 4.758, 0.504], [9.345, 5.637, 4.568], [7.126, 10.362, 0.259], [10.264, 7.659, 2.858], [4.566, 4.994, 2.575], [4.443, 4.085, 10.073], [3.208, 6.267, 6.615], [8.327, 1.399, 1.986], [2.539, 9.125, 2.554], [1.863, 0.389, 0.878], [5.931, 7.917, 3.648], [6.835, 9.812, 5.128], [9.115, 0.243, 4.494], [1.02, 1.156, 3.455], [0.593, 1.147, 6.233], [0.293, 10.568, 9.056], [6.117, 1.261, 6.438], [9.779, 10.117, 0.966], [8.322, 5.793, 9.457], [10.02, 3.311, 8.916], [3.436, 2.031, 2.39], [6.197, 7.818, 0.902], [2.748, 5.823, 9.114], [5.357, 1.521, 9.246]], "Si": [[3.3, 4.281, 8.872], [10.057, 7.269, 4.396], [4.758, 8.001, 0.098], [8.661, 2.97, 8.071], [6.959, 2.207, 2.426], [1.117, 8.689, 6.41], [8.195, 10.452, 1.44], [5.13, 0.873, 7.714], [8.683, 7.338, 9.263], [8.212, 9.55, 4.325], [2.413, 6.511, 5.28], [3.781, 2.878, 6.261], [9.801, 4.35, 5.673], [6.895, 7.9, 2.369], [2.591, 9.502, 1.006], [5.867, 0.496, 4.998], [5.276, 7.184, 4.969], [0.688, 3.516, 9.859], [4.357, 1.734, 3.662], [5.956, 8.354, 7.962], [0.584, 4.882, 1.718]]}}, "structure_relaxed_by_dft": {"cubic_cell_side_angstrom": 10.569, "positions_angstrom": {"Al": [[0.311, 0.607, 0.064], [4.928, 5.228, 0.864], [3.265, 6.263, 2.772], [3.171, 9.287, 4.115], [1.403, 3.812, 4.508], [2.04, 6.453, 0.179], [5.507, 0.457, 0.124], [0.822, 8.774, 9.003], [6.086, 3.191, 10.06], [10.275, 8.312, 1.243], [8.32, 4.993, 3.171], [10.373, 1.345, 4.624], [10.12, 0.379, 7.418], [1.702, 1.898, 2.059], [2.364, 0.812, 5.89], [8.093, 5.761, 0.607], [5.56, 4.327, 3.957], [3.314, 7.182, 8.043]], "N": [[0.877, 7.316, 5.334], [4.076, 0.278, 4.629], [3.614, 1.373, 7.133], [3.598, 7.44, 4.36], [7.131, 3.69, 3.192], [2.081, 8.479, 7.762], [4.203, 9.618, 0.378], [0.875, 4.952, 0.072], [1.383, 8.354, 0.218], [4.642, 3.021, 4.793], [4.874, 7.555, 9.009], [3.8, 6.751, 0.885], [6.0, 1.196, 3.412], [7.863, 9.262, 2.632]], "O": [[5.552, 7.851, 6.418], [7.506, 8.135, 8.421], [8.896, 7.553, 0.37], [2.07, 3.233, 9.025], [10.13, 7.637, 8.713], [2.32, 2.643, 5.427], [10.06, 3.127, 4.58], [1.585, 6.147, 2.047], [7.621, 6.414, 2.364], [5.839, 5.697, 4.966], [5.529, 9.906, 8.026], [7.317, 3.218, 8.886], [8.778, 8.122, 4.91], [4.017, 3.986, 7.428], [6.029, 2.124, 0.982], [9.484, 4.928, 1.805], [1.968, 9.681, 5.381], [0.731, 4.684, 6.003], [8.78, 1.427, 7.598], [8.671, 4.005, 6.739], [1.176, 3.649, 2.638], [0.512, 2.322, 0.441], [2.447, 5.24, 4.22], [10.273, 9.342, 6.78], [6.582, 4.751, 0.506], [9.339, 5.619, 4.552], [7.118, 10.347, 0.252], [10.242, 7.638, 2.846], [4.561, 4.989, 2.579], [4.428, 4.08, 10.063], [3.2, 6.241, 6.604], [8.321, 1.407, 1.99], [2.536, 9.111, 2.541], [1.859, 0.396, 0.865], [5.906, 7.908, 3.632], [6.813, 9.784, 5.14], [9.085, 0.247, 4.509], [1.011, 1.138, 3.436], [0.592, 1.137, 6.229], [0.271, 10.539, 9.033], [6.102, 1.264, 6.438], [9.764, 10.096, 0.966], [8.307, 5.769, 9.428], [9.992, 3.304, 8.873], [3.43, 2.027, 2.376], [6.2, 7.804, 0.893], [2.748, 5.818, 9.095], [5.344, 1.53, 9.243]], "Si": [[3.298, 4.274, 8.852], [10.034, 7.254, 4.386], [4.758, 7.986, 0.097], [8.623, 2.967, 8.042], [6.946, 2.206, 2.438], [1.108, 8.673, 6.393], [8.183, 10.438, 1.44], [5.118, 0.874, 7.718], [8.68, 7.31, 9.228], [8.187, 9.53, 4.327], [2.399, 6.486, 5.274], [3.777, 2.865, 6.25], [9.792, 4.343, 5.669], [6.887, 7.886, 2.364], [2.592, 9.488, 0.992], [5.848, 0.493, 4.998], [5.256, 7.179, 4.958], [0.677, 3.515, 9.822], [4.343, 1.728, 3.656], [5.95, 8.337, 7.948], [0.581, 4.867, 1.703]]}}, "run_times": ["melt and quench on the learned potential PET-MAD-S 1.6 (with VASP's single points, to correct its pressure), 6 runs (101 atoms): 5,121 to 6,447 s each on 4 vCPUs (AMD EPYC, Intel Xeon).", "r²SCAN+rVV10 relaxation in VASP, 6 runs (101 atoms): 286 to 948 s each on 16 vCPUs (AMD EPYC, Intel Xeon).", "r²SCAN response to a field in VASP, 4 runs (101 atoms): 826 to 967 s each on 16 vCPUs (AMD EPYC).", "r²SCAN+rVV10 force constants in VASP, 4 runs (101 atoms): 398 to 612 s each on 16 vCPUs (AMD EPYC, Intel Xeon).", "r²SCAN+rVV10 elastic constants in VASP, 5 runs (101 atoms): 545 to 717 s each on 16 vCPUs (AMD EPYC, Intel Xeon).", "HSE06 levels in VASP, 4 runs (101 atoms): 97 to 167 s each on 16 vCPUs (AMD EPYC).", "r²SCAN optical spectrum in VASP, 4 runs (101 atoms): 378 to 515 s each on 16 vCPUs (AMD EPYC, Intel Xeon).", "r²SCAN+rVV10 elastic constants in VASP, with no result: 578 s on 16 vCPUs (AMD EPYC)."]}